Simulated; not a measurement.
{"what": "The passage of one Zn atom through monolayer 1H-WS₂ with a vacancy of one W and three of its S neighbours (cut from the upper face).", "series": ["Metals through monolayer 1H-WS₂ with a vacancy of one W and three of its S neighbours (cut from the upper face) (the metal changes)", "Zn through openings in monolayer 1H-WS₂ (the opening changes)"], "method": "Plane-wave PAW DFT in our DFT code, with a smooth cutoff about 360 eV, Gaussian smearing of 0.01 eV, a dipole correction and a search for lower electronic states at each minimum and top. Structures, and every value that names no other method, are from r²SCAN+rVV10 on Γ alone, at its own lattice constant. The values of HSE06+rVV10, rev-vdW-DF2, RPBE are single points at those structures, and not their own minima or saddles. HSE06's rVV10 has our DFT code's own fitted damping. RPBE has no dispersion. Each value under energies includes the change that r²SCAN+rVV10 gave on a Γ-centred 3×3 k-mesh. The periodic cell is neutral, with one guest, and the sheet free-standing, with no substrate, metal film or field. Energies are static, with no zero-point or thermal terms, and with collinear spin and no spin–orbit coupling.", "search": "The learned potential PET-MAD-S 1.6 proposed the structures: it dropped the atom on up to ten spots of each face (or of one, where they're alike) and put it at 16 random places in the sheet, all within 2.4 Å of the defect's middle, and relaxed 5 ways through, of which 1 had its minima relaxed in DFT. The minima and tops given here were then relaxed in r²SCAN+rVV10, with every atom free and the cell fixed, the tops by a climbing elastic band. The atom was also dropped into the widest channel in r²SCAN+rVV10 itself. The path is the lowest over all those hops, which may be joined through copies by symmetry. Hops that looked far lower than the highest weren't climbed. No path was tried on which the atom stays behind in place of one of the sheet's, so a lower route may exist.", "lab_check": "The barriers are unchecked, as we found no measured one for a metal's passage through a known opening. Against related measurements, mostly on supported sheets or bulk crystals, r²SCAN+rVV10 missed two of our marks. Taking a top under the free atom's energy plus 0.3 eV as passable, it gave 4 of 5 reported outcomes (3 of them inferred with DFT's help), but not the only one that was blocked, Au at bilayer silica. For K on graphene it gave a binding 46% (0.46 eV) stronger, and a height just over 7% lower, than those on graphite, against marks of 25% and 7%. It met our marks on 6 bond lengths in graphene's holes (1.2% off on average; 4 are EXAFS fits of N-doped carbon powders) and on adatoms' sites and magnetism (5 of 6 right, but not Co's site).", "known_errors": "The search can miss a lower path or minimum. A second one, with other random starts and twice the effort, moved 5 of 58 random cases' barriers by over 0.1 eV: one down by 0.4 eV (53%), and four up by 8 to 14%. Another learned potential led DFT to a barrier over 0.1 eV lower in 2 of 27 (by 4 to 5%), and to such a deeper minimum in 1 of 28 (by 7% of its binding). Cells about twice as large moved 10 barriers by 0.05 eV on average (1.5% of their mean, but 45% of the smallest), and their binding energies by up to 7%, though the cases that depend most on the k-mesh weren't among them. In 4 cases VASP, on the same structures, differed by up to 0.02 eV in the barrier (at most 8%) and up to 0.13 eV in the binding energy (29% of that one).", "definitions": "A minimum counts if the guest has pulled none of the sheet's atoms from its place and lies within 3.2 Å of the defect's axis, or else only where no other was found. A landing is the lowest such one that an atom dropped from that side relaxed into, which can lie within the sheet, or at which the proposed paths stopped at over 2.1 Å from the middle on that side, if the way from there has the same top. A barrier is the path's top over that landing, so it leaves out the energy to get away again afterwards. The binding energy is the free atom's and the empty sheet's, less that of the deepest minimum that counts, which needn't lie on the path. A height is over the sheet's middle plane, as that lies about the atom. The solid metal is hcp Zn.", "empty_sheet": {"cell": "W26S51", "unstrained_lattice_constant_A": 3.17, "faces_are_alike": false, "widest_straight_channel_radius_to_the_nuclei_A": 1.7, "cell_moment_muB": {"r²SCAN+rVV10": 0.0, "HSE06+rVV10": 0.0, "rev-vdW-DF2": 0.0, "RPBE": 0.0}, "highest_filled_and_lowest_empty_level_from_the_upper_vacuum_eV": {"r²SCAN+rVV10": [-5.67, -4.69], "HSE06+rVV10": [-5.92, -4.55]}, "about": "This is the lowest form that was found from starts near the plain cut. One whose atoms have hopped to other sites could be lower.", "largest_move_as_the_opening_relaxed_A": 2.45, "rebuilt": "Its lowest form that was found, which is used here, has moved one S from a height of -1.6 to 0.8 Å."}, "free_atom_moment_muB": {"r²SCAN+rVV10": 0.0, "HSE06+rVV10": 0.0, "rev-vdW-DF2": 0.0, "RPBE": 0.0}, "outcome": "In r²SCAN+rVV10 the opening holds the atom 1.6 eV more tightly than the perfect sheet does, so getting away costs more than passing.", "energies": {"barrier_from_above_eV": {"r²SCAN+rVV10": 0.17, "HSE06+rVV10": 0.15, "rev-vdW-DF2": 0.18, "RPBE": 0.15}, "barrier_from_below_eV": {"r²SCAN+rVV10": 0.09, "HSE06+rVV10": 0.07, "rev-vdW-DF2": 0.1, "RPBE": 0.07}, "binding_energy_eV": {"r²SCAN+rVV10": 1.72, "HSE06+rVV10": 1.66, "rev-vdW-DF2": 1.17, "RPBE": 0.69}, "top_over_the_free_atom_eV": {"r²SCAN+rVV10": -1.55, "HSE06+rVV10": -1.5, "rev-vdW-DF2": -0.99, "RPBE": -0.55}, "deepest_minimum_over_the_solid_metal_eV": {"r²SCAN+rVV10": -0.04}, "top_over_the_solid_metal_eV": {"r²SCAN+rVV10": 0.13}, "deepest_minimum_over_an_adatom_on_the_perfect_sheet_eV": {"r²SCAN+rVV10": -1.55, "HSE06+rVV10": -1.46, "rev-vdW-DF2": -1.02, "RPBE": -0.82}, "top_over_an_adatom_on_the_perfect_sheet_eV": {"r²SCAN+rVV10": -1.38, "HSE06+rVV10": -1.31, "rev-vdW-DF2": -0.85, "RPBE": -0.67}}, "agreement": {"barrier_from_above": "The 4 functionals span 0.03 eV (18% of r²SCAN+rVV10's value), and agree on the sign.", "binding_energy": "The 4 functionals span 1.03 eV (60% of r²SCAN+rVV10's value), and agree on the sign.", "top_over_the_free_atom": "The 4 functionals span 1.00 eV (65% of r²SCAN+rVV10's value), and agree on the sign."}, "landing_from_above": {"height_A": 0.14, "nearest_neighbours_A": {"S": [2.3, 2.34, 2.34], "W": [2.73, 2.74]}, "guest_hirshfeld_moment_muB": 0.0, "guest_bader_charge_e": 0.55, "largest_move_of_a_sheet_atom_A": 0.46, "cell_moment_muB": {"r²SCAN+rVV10": 0.0, "HSE06+rVV10": 0.0, "rev-vdW-DF2": 0.0, "RPBE": 0.0}, "highest_filled_and_lowest_empty_level_from_the_upper_vacuum_eV": {"r²SCAN+rVV10": [-5.73, -5.08], "HSE06+rVV10": [-5.98, -5.01]}}, "landing_from_below": {"height_A": -1.24, "nearest_neighbours_A": {"S": [2.32, 2.32], "W": [2.67, 2.68]}, "guest_hirshfeld_moment_muB": 0.0, "guest_bader_charge_e": 0.52, "largest_move_of_a_sheet_atom_A": 0.55, "cell_moment_muB": {"r²SCAN+rVV10": 0.0, "HSE06+rVV10": 0.0, "rev-vdW-DF2": 0.0, "RPBE": 0.0}, "highest_filled_and_lowest_empty_level_from_the_upper_vacuum_eV": {"r²SCAN+rVV10": [-5.61, -4.99], "HSE06+rVV10": [-5.84, -4.88]}}, "top_of_the_path": {"height_A": -0.38, "nearest_neighbours_A": {"S": [2.21, 2.26, 2.26], "W": [2.98, 2.98]}, "guest_hirshfeld_moment_muB": 0.0, "guest_bader_charge_e": 0.69, "largest_move_of_a_sheet_atom_A": 0.65, "cell_moment_muB": {"r²SCAN+rVV10": 0.0, "HSE06+rVV10": 0.0, "rev-vdW-DF2": 0.0, "RPBE": 0.0}, "highest_filled_and_lowest_empty_level_from_the_upper_vacuum_eV": {"r²SCAN+rVV10": [-5.72, -5.1], "HSE06+rVV10": [-5.99, -5.01]}, "energy_of_bending_the_sheet_alone_eV": 1.19}, "path": {"about": "From above to below, in r²SCAN+rVV10, without the finer mesh. Energies count from the landing from above, and the images' include the smearing's entropy.", "steps": [{"minimum_eV": 0.0, "height_A": 0.14, "nearest_neighbours_A": {"S": [2.3, 2.34, 2.34], "W": [2.73, 2.74]}}, {"hop": "climbed", "top_eV": 0.19, "images_height_A": [0.14, -0.12, -0.38, -0.79, -1.27], "images_eV": [0.0, 0.1, 0.19, 0.14, 0.1], "images_cell_moment_muB": [0, 0, 0, 0, 0]}, {"minimum_eV": 0.1, "height_A": -1.24, "nearest_neighbours_A": {"S": [2.32, 2.32], "W": [2.67, 2.68]}}], "crosses_this_far_from_the_axis_A": 0.2}, "structures": {"about": "Cartesian positions in Å, from r²SCAN+rVV10, of the guest and of 24 of the sheet's atoms about its way.", "cell": [[14.265, 8.236, 0.0], [-14.265, 8.236, 0.0], [0.0, 0.0, 17.0]], "empty": ["W 3.17 0.02 -0.01", "S 4.71 -0.87 1.56", "S 4.72 -0.92 -1.58", "S -2.96 1.71 1.44", "S -3.17 1.83 -1.69", "S 1.16 -0.67 0.84", "W -1.57 2.78 -0.19", "S 0.06 1.61 -1.25", "S -1.55 4.51 1.47", "W 1.62 2.80 -0.10", "S 3.09 1.85 1.53", "S 3.17 1.78 -1.62", "S 1.56 4.56 1.51", "W -1.62 -2.80 -0.10", "S -0.05 -3.60 1.53", "S 0.05 -3.64 -1.62", "W 1.57 -2.75 -0.01", "S 3.10 -3.64 1.56", "S 3.16 -3.63 -1.58", "S -3.17 -3.63 1.51", "S -3.15 -3.70 -1.64", "S -4.68 -0.91 1.47", "W -3.19 -0.04 -0.19", "S -1.36 -0.86 -1.25"], "landing_from_above": ["Zn -0.43 0.25 0.14", "W 3.16 -0.04 0.00", "S 4.72 -0.88 1.56", "S 4.71 -0.94 -1.58", "S -3.06 1.77 1.49", "S -3.17 1.83 -1.64", "S 1.30 -0.75 1.27", "W -1.55 2.73 -0.12", "S 0.09 1.74 -1.58", "S -1.54 4.50 1.49", "W 1.57 2.79 -0.14", "S 3.05 1.85 1.50", "S 3.17 1.74 -1.61", "S 1.54 4.54 1.50", "W -1.63 -2.75 -0.14", "S -0.07 -3.57 1.50", "S 0.08 -3.61 -1.61", "W 1.61 -2.72 0.00", "S 3.12 -3.64 1.56", "S 3.17 -3.61 -1.58", "S -3.16 -3.61 1.50", "S -3.17 -3.70 -1.65", "S -4.66 -0.92 1.49", "W -3.14 -0.02 -0.12", "S -1.46 -0.95 -1.59"], "landing_from_below": ["Zn 0.72 -0.43 -1.07", "W 3.15 -0.02 -0.01", "S 4.70 -0.88 1.57", "S 4.72 -0.94 -1.57", "S -2.99 1.72 1.44", "S -3.20 1.85 -1.71", "S 1.32 -0.77 1.36", "W -1.58 2.75 -0.19", "S 0.06 1.75 -1.52", "S -1.54 4.49 1.46", "W 1.60 2.78 -0.14", "S 3.07 1.84 1.51", "S 3.19 1.76 -1.61", "S 1.55 4.54 1.49", "W -1.61 -2.77 -0.14", "S -0.07 -3.58 1.51", "S 0.07 -3.64 -1.61", "W 1.60 -2.72 -0.01", "S 3.12 -3.64 1.57", "S 3.18 -3.62 -1.57", "S -3.15 -3.61 1.49", "S -3.16 -3.71 -1.65", "S -4.66 -0.91 1.46", "W -3.17 0.00 -0.20", "S -1.49 -0.93 -1.54"], "top_of_the_path": ["Zn 0.18 -0.11 -0.31", "W 3.14 -0.03 0.02", "S 4.71 -0.88 1.58", "S 4.69 -0.94 -1.56", "S -2.99 1.73 1.44", "S -3.18 1.84 -1.69", "S 1.34 -0.77 1.45", "W -1.55 2.74 -0.18", "S 0.08 1.76 -1.58", "S -1.53 4.49 1.47", "W 1.59 2.79 -0.14", "S 3.06 1.86 1.51", "S 3.17 1.73 -1.60", "S 1.55 4.55 1.49", "W -1.63 -2.77 -0.14", "S -0.08 -3.58 1.51", "S 0.09 -3.62 -1.60", "W 1.60 -2.70 0.02", "S 3.11 -3.64 1.58", "S 3.16 -3.59 -1.56", "S -3.16 -3.61 1.49", "S -3.17 -3.71 -1.66", "S -4.65 -0.92 1.47", "W -3.15 -0.02 -0.18", "S -1.49 -0.95 -1.58"]}, "run_times": ["relaxation with r²SCAN+rVV10 in our DFT code (3 atoms): 5 s on 8 vCPUs (AMD EPYC).", "starting structures, relaxed by the learned potential PET-MAD-S 1.6 (77 atoms): 60 s on 4 vCPUs (AMD EPYC).", "r²SCAN+rVV10 relaxations in our DFT code, with searches for lower electronic states, 31 runs (77 to 78 atoms): 67 to 653 s each on 16 vCPUs (AMD EPYC, Intel Xeon).", "a search for resting places and paths, by the learned potential PET-MAD-S 1.6 (78 atoms): 579 s on 8 vCPUs (AMD EPYC).", "r²SCAN+rVV10 climbing elastic band in our DFT code, with a search for lower electronic states at its top (78 atoms): 568 s on 16 vCPUs (Intel Xeon).", "single points in our DFT code, with searches for lower electronic states, by r²SCAN+rVV10, rev-vdW-DF2, RPBE, 5 runs (1 to 78 atoms): 23 to 904 s each on 16 vCPUs (AMD EPYC, Intel Xeon).", "HSE06+rVV10 single point in our DFT code, started from r²SCAN+rVV10's, with searches for lower electronic states, 3 runs (78 atoms): 36 to 48 s each on one H100.", "single points in our DFT code, with searches for lower electronic states, by r²SCAN+rVV10 (77 atoms): 373 s on 16 vCPUs (Intel Xeon).", "HSE06+rVV10 single point in our DFT code, started from r²SCAN+rVV10's, with searches for lower electronic states, 2 runs (1 to 77 atoms): 18 to 31 s each on one H200.", "r²SCAN+rVV10 relaxation of the solid metal in our DFT code (2 atoms): 17 s on 8 vCPUs (AMD EPYC)."]}